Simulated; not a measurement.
{"formula": "ReTe2Cl12", "space_group": "P-1", "property": "Bader charges", "method": {"name": "r²SCAN+rVV10, with Bader's analysis of the density", "program": "our DFT code", "known_error": "In our tests on over 100 crystals, our DFT code's and VASP's mean charges of an element differed by 0.01 e in the median, and by about 0.3 e at most, in perchlorates, where our DFT code's match a calculation with all the electrons."}, "notes": ["Sites are numbered by element in the order of the structure's list, and are given only where an element's atoms differ by 0.05 e or more.", "A Bader charge is not an oxidation state: in a salt it's usually smaller, and in an alloy it also counts how the atoms share the space.", "Our own script averages the atoms' charges, and gives any maximum of the density on a bond between two like atoms of a non-metal or metalloid to those atoms.", "The values leave out spin–orbit coupling.", "The remaining notes are on the crystal's structure and ground state.", "Without a U, the gap in r²SCAN+rVV10 of a compound with moments on an open d shell can be several times too narrow.", "With spin–orbit coupling a gap in r²SCAN+rVV10 is usually too narrow, so it needn't be nearer the real one than the gap without.", "The magnetic orders were compared without spin–orbit coupling, which is strong on Re, and can change which is lowest.", "r²SCAN+rVV10 can choose the wrong magnetic order, or give one to a crystal that really has none."], "caution": "The crystal's structure or ground state is in some doubt; see the notes after the results.", "values": {"mean_charges_e": {"Re": 1.84, "Te": 1.87, "Cl": -0.46}, "charges_of_unlike_sites_e": {"Cl1": -0.51, "Cl2": -0.42, "Cl3": -0.52, "Cl4": -0.51, "Cl5": -0.42, "Cl6": -0.41}, "mean_basin_volumes_Å3": {"Re": 13.3, "Te": 18.9, "Cl": 29.4}}, "structure": {"cell": {"a": 6.472, "b": 6.933, "c": 10.589, "alpha": 71.52, "beta": 88.54, "gamma": 64.7}, "sites": [["Re", "1a", 0, 0, 0], ["Te", "2i", 0.2578, 0.5034, 0.75], ["Cl", "2i", -0.0026, 0.2408, 0.7845], ["Cl", "2i", 0.0283, 0.2646, 0.4342], ["Cl", "2i", 0.0789, 0.2218, 0.1018], ["Cl", "2i", 0.3989, 0.7818, 0.0104], ["Cl", "2i", 0.4383, 0.7429, 0.6941], ["Cl", "2i", 0.4897, 0.2633, 0.6387]], "relaxed_in": "r²SCAN+rVV10", "starting_structure": "a calculated one from the Materials Project"}, "ground_state": {"method": "r²SCAN+rVV10", "program": "our DFT code", "energy_above_hull_meV_per_atom": 0, "magnetic_order": "antiferromagnetic"}, "notes_on_the_results": {"notes": ["The remaining notes are on the crystal's structure and ground state.", "The ground state's band edges weren't searched for again with spin–orbit coupling, so its gap with that may be too wide."]}, "run_times": {"this_property": ["Our DFT code, r²SCAN+rVV10 single point with Bader charges (30 atoms, 54 k-points, spin-polarised): 71 s on 16 vCPUs (AMD EPYC)."]}}